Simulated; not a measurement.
{"formula": "USi2", "space_group": "I4_1/amd", "property": "relaxed structure and ground state", "method": {"name": "PBE", "program": "dft", "in_general": "The crystal is relaxed with density functional theory in a plane-wave PAW code, using PBE, a GGA functional, with spin. DFT starts from a learned potential's guess (PET-MAD or PET-OMat) where that lies near the starting structure, and from the starting structure too where the guess goes far. A few collinear magnetic orders are tried wherever a moment survives, and the relaxation keeps the starting symmetry unless such an order lowers it. All this is at 0 K, for perfectly ordered crystals, without zero-point energy, spin–orbit coupling, a Hubbard U or long-range dispersion forces.", "caveats": ["The moments on uranium are the spins alone, without the orbital moment, which opposes the spin and is usually as large or larger. The real moments on uranium, and their order, may be quite different, and in many such metals they vanish.", "Spin–orbit coupling, which is left out, splits the 5f bands of uranium, and DFT can miss strong correlation in them, so the real states at the Fermi level may be quite different.", "Real samples usually lack some of their Si. This is the ideal structure, with none missing."]}, "notes": ["The moments on uranium are the spins alone, without the orbital moment, which opposes the spin and is usually as large or larger. The real moments on uranium, and their order, may be quite different, and in many such metals they vanish.", "Uranium has no stable isotope, so this crystal is radioactive."], "caution": "Some of these results are doubtful; see the notes after them.", "structure": {"origin_choice": 2, "cell": {"a": 3.907, "c": 14.198}, "sites": [["U", "4a", 0, 0.75, 0.125], ["Si", "8e", 0, 0.25, 0.2931]], "relaxed_in": "PBE", "starting_structure": "a calculated one from the Materials Project", "before_relaxation": {"left_out_as_compressed": true, "compared_with": "the relaxed cell, which is over 3% larger"}}, "values": {"volume_Å3_per_atom": 18.06, "density_g_per_cm3": 9.02, "formation_energy_eV_per_atom": -0.34, "band_gap_eV": 0.0, "magnetic_order": "antiferromagnetic", "net_spin_moment_μB_per_formula_unit": 0.0, "largest_atomic_spin_moment_μB": 1.66}, "notes_on_the_results": {"notes": ["Relaxed USi₂: space group I4_1/amd, 6 atoms in the primitive cell, 18.06 Å³ per atom, 9.02 g/cm³", "Neighbours: U has 12 Si (8 at 3.00 and 4 at 3.08 Å). Si has 3 Si (2 at 2.31 and 1 at 2.33 Å) and 6 U (4 at 3.00 and 2 at 3.08 Å). The shortest U–U distance is 3.91 Å.", "Formation energy: −0.340 eV per atom, from α-U (space group Cmcm) and Si (space group Fd-3m).", "Magnetism: antiferromagnetic, with no net moment. Spins are parallel out to 3.91 Å, and opposed in all of the U–U pairs at 4.05 Å and in none at 5.52 Å. The spins form alternating (001) layers, 3.5 Å apart. The moments within atomic spheres, whose radii are about 0.4 of each atom's shortest bond and so grow with it, are U ±1.66 μB.", "This is the lowest state found from seven collinear starts. On the structure relaxed from parallel spins, rougher runs with fewer k-points give the states these energies in meV per U, by the share of U–U pairs that are opposed: this order (none at 3.90 Å and all at 4.04 Å), −81; all at 3.90 Å and half at 4.04 Å, −64; half at 3.90 Å and 3/4 at 4.04 Å, −51; none at 3.90 Å and half at 4.04 Å, −29; parallel (1.2 μB on U), 0. With each relaxed and with the full k-points, this state lies 79 meV per U below parallel spins. The list leaves out further states, from −24 up.", "The fillings of the 5f orbitals in these states weren't compared, so some of the difference between them may not be a coupling of the spins. A test from parallel spins can end in the filling that they have here, and so can't rule that out.", "Band gap (PBE): none, so it is a metal. The density of states at the Fermi level, averaged over about 0.1 eV, is 1.20 per eV per atom. Spin–orbit coupling, which is left out, splits the 5f bands of uranium, and DFT can miss strong correlation in them, so the real states at the Fermi level may be quite different."]}, "run_times": {"this_calculation": ["PBE single point, 9 runs: from 2 s (6 atoms, 400 k-points, light settings) to 30 s (12 atoms, 196 k-points, spin-polarised, light settings) on 4 vCPUs (AMD EPYC), summing to 1.8 min.", "PBE single point, 3 runs (12 atoms, spin-polarised, light settings): from 11 s (200 k-points) to 12 s (288 k-points) on 16 vCPUs (AMD EPYC), summing to 34 s.", "PBE relaxation (6 atoms, 400 k-points, spin-polarised, 5 steps): 27 s on 4 vCPUs (AMD EPYC).", "PBE relaxation (6 atoms, 800 k-points, spin-polarised, 4 steps): 25 s on 16 vCPUs (AMD EPYC).", "PBE single point with band energies (6 atoms, 800 k-points, bands at 184 k-points, spin-polarised): 36 s on 4 vCPUs (AMD EPYC).", "Together these used 27 vCPU-minutes."]}}